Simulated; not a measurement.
{"formula": "Cs4RbF6", "space_group": "R-3c", "property": "electric field gradients and quadrupole couplings", "method": {"name": "r²SCAN", "program": "dft", "known_error": "In our tests on 74 crystals, none a known magnet or with a U, 83 quadrupole couplings lay typically 10% from the measured ones, but small ones can be far off, and in four salts with nearly degenerate d orbitals Fe's Mössbauer splittings were mostly 1.6 to 3 times too large."}, "notes": ["The gradients are for atoms at rest. Vzz is the tensor's principal value of largest size. A coupling is the size of eQVzz/h, for the isotope's tabulated quadrupole moment Q (Stone, IAEA, INDC(NDS)-0833, 2021). A site's number counts its element's sites in the structure's order.", "The gradients are those of the magnetic state, whose order, uneven filling of the orbitals or slight distortion can give a site a gradient or an asymmetry that the structure's symmetry forbids. Where it makes a site's atoms differ, the largest is given. An NQR line leaves out the hyperfine field of that order, which would split it.", "The remaining notes are on the crystal's structure and ground state.", "By the formula's charges, its anions' p bands have holes, which r²SCAN tends to spread too far. A real crystal would probably trap those, on single anions or between two, and so have a wider gap.", "r²SCAN can choose the wrong magnetic order, or give one to a crystal that really has none."], "caution": "The crystal's structure or ground state is in some doubt; see the notes after the results.", "structure": {"cell": {"a": 11.552, "c": 14.417}, "sites": [["Cs", "6a", 0, 0, 0.25], ["Cs", "18e", 0.3722, 0, 0.25], ["Rb", "6b", 0, 0, 0], ["F", "36f", 0.0221, 0.1928, 0.3846]], "relaxed_in": "r²SCAN", "starting_structure": "a calculated one from the Alexandria database"}, "values": {"sites": {"Cs1": {"Vzz_1e21_V_per_m2": 14.5, "asymmetry": 0.0, "isotope": "133Cs", "quadrupole_coupling_size_MHz": 1.2, "highest_NQR_line_MHz": 0.257}, "Cs2": {"Vzz_1e21_V_per_m2": -4.44, "asymmetry": 0.55, "isotope": "133Cs", "quadrupole_coupling_size_MHz": 0.368, "highest_NQR_line_MHz": 0.076}, "Rb": {"Vzz_1e21_V_per_m2": -0.39, "asymmetry": 0.0, "Vzz_axis": "along c", "isotope": "87Rb", "quadrupole_coupling_size_MHz": 1.25, "highest_NQR_line_MHz": 0.624}, "F": {"Vzz_1e21_V_per_m2": 7.55, "asymmetry": 0.13}}}, "ground_state": {"method": "r²SCAN", "program": "dft", "energy_above_hull_meV_per_atom": 54, "magnetic_order": "ferromagnetic", "kind_of_order_is_decided_in_this_method": false}, "notes_on_the_results": {"notes": ["The remaining notes are on the crystal's structure and ground state.", "The magnetic order is undecided, since the lowest states are too close to rank with confidence."]}, "run_times": {"this_property": ["r²SCAN single point with electric field gradients, 2 runs (22 atoms, spin-polarised): 49 s (196 k-points) and 63 s (500 k-points) on 16 vCPUs (Intel Xeon)."]}}